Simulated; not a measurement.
{"formula": "Mg6FeO8", "space_group": "Fm-3m", "property": "magnetic ground state among collinear orders", "method": {"name": "r²SCAN+U (U = 2.5 eV on Fe)", "program": "dft", "known_error": "On oxides and halides with a U in our tests, it told rightly whether a magnet has a net moment or is an antiferromagnet in 158 of 184, missed measured ordered moments by 0.3 μB on average, and gave an order to 10 of 11 that really have none. Its competing phases and elements may have used one too. Put on one zero, their energies agreed within 0.13 meV per atom in nine of ten, but about one magnetic run in fifty ended in another state."}, "notes": ["The moments are spins alone, and a site's is that within a sphere whose radius is about 0.4 of its atom's shortest bond.", "A label such as O2 counts that element's sites, in the structure's order.", "In our tests on oxides, the gap in r²SCAN with a U missed measured ones by 0.5 eV on average, and was about as often too wide as too narrow."], "caution": "Some of these results are doubtful; see the notes after them.", "values": {"magnetic_order": "antiferromagnetic", "kind_of_order_is_decided_in_this_method": true, "net_moment_μB_per_formula_unit": 0.0, "site_moments_μB": {"Fe": [1.89, -1.89], "O2": 0.0}, "list_of_orders": [{"order": "the ground state's order (spins opposed in 2/3 of the Fe–Fe pairs at 5.90 Å)", "energy_meV_per_magnetic_atom": -1.2}, {"order": "spins opposed in half of the Fe–Fe pairs at 5.90 Å", "energy_meV_per_magnetic_atom": -0.8}, {"order": "parallel spins", "energy_meV_per_magnetic_atom": 0}, {"order": "no moments", "energy_meV_per_magnetic_atom": 2076}]}, "structure": {"cell": {"a": 8.35}, "sites": [["Mg", "24d", 0, 0.25, 0.25], ["Fe", "4a", 0, 0, 0], ["O", "8c", 0.25, 0.25, 0.25], ["O", "24e", 0.2282, 0, 0]], "relaxed_in": "r²SCAN+U (U = 2.5 eV on Fe)", "starting_structure": "a calculated one, made by putting other elements into a structure from the Materials Project or the Crystallography Open Database and relaxing it with the learned potential PET-OMat"}, "ground_state": {"method": "r²SCAN+U", "program": "dft", "energy_above_hull_meV_per_atom": 19}, "notes_on_the_results": {"notes": ["By their coarse meshes of k-points, the list's energies can be several meV off.", "Spins are opposed in 2/3 of the Fe–Fe pairs at 5.90 Å and in none at 8.34 Å. The spins form alternating (010) layers, 4.2 Å apart. In the usual cubic axes of the undistorted crystal, they are (100) layers.", "This is the lowest state found from seven collinear starts. The list's distances and energies, per Fe, are from rougher runs with fewer k-points, on the structure relaxed from parallel spins. With the full k-points, and relaxed only where that promised a gain, this state lies 1.2 meV per Fe below parallel spins. Relaxing this order promised next to no gain, so its structure is the one to which the parallel start relaxed.", "The electrons with a U may settle in several states, and this is the lowest that a search found in this cell. The orbitals with a U have less symmetry than the starting structure, and the atoms were free to follow. With parallel spins, the high-spin state, with moments of up to 3.5 μB, lies 10 meV per atom higher."]}}